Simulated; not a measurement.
{"material": "amorphous SiO₂/largely crystalline HfO₂ with an oxide layer of 50% Al and 50% In", "family": "dipole layers between amorphous silica and largely crystalline hafnia", "design": {"dopant": "Al", "codopant": "In", "share": 50}, "added_cations_1e14_per_cm2": {"Al": 3.63, "In": 3.63}, "method": "Learned potentials made this structure. NEP89 quenched the two films, and PET-MAD relaxed them, and then, with every mass set to 25 u, melted the middle of the stack at 5000 K, held it at 3200 K for 4.5 ps, cooled it to 1400 K in 9 ps and then to 100 K, and relaxed it. r²SCAN at 500 eV (PAW, Γ point, dipole correction) then relaxed it for up to 12 steps, towards 0.12 eV/Å. Atoms tagged 0 stayed where the potentials put them, and those tagged 2 moved as one body. The undoped stacks' and crystalline oxides' values were calculated beforehand in the DFT code, with the same PAW files. A threshold shift is the vacuum step of a blank, which is the same stack with a layer of HfO₂, less this stack's.", "check_against_measurements": "This method missed its check: for six elements, differences between mean shifts were 0.32 V off, where 0.25 was allowed and predicting no change gives 0.44. That supports a large change's direction, and not its size. The other quantities are unchecked. Measured with Al alone, in other stacks: +40 mV for each 10¹⁴/cm² (Suarez-Segovia et al., IEEE Electron Device Letters), and +0.12 V for 0.56 nm of its oxide (Zheng et al., IEEE Transactions on Electron Devices, 2022). No measured shift was compared for In.", "limits": "There is no silicon channel, gate metal or fixed charge, and the layer was put at the interface by hand. The potentials have no explicit long-range electrostatics. PET-MAD's energies favour large dipoles more than r²SCAN's do, so it probably exaggerates differences between layers. The slab's free faces can set its gap. The melt's height is fixed by an assumed volume for each oxide, which the added thickness mostly repeats.", "note": "This is one small glass. Its step scatters from glass to glass by 0.6 to 1.2 V, depending on the layer, so only the mean of many is a prediction. A state's shares are as the DFT code divides it among the atoms, and another division would give other shares.", "zero_of_the_shifts": "The blank only adds HfO₂ to HfO₂, which should shift nothing, yet its vacuum step lies 0.26 ± 0.05 V from that of the stack with no layer, for an unknown cause. So the zero of these shifts is unsure by about that much, and those from the blank were mostly more negative than the measured ones.", "threshold_shift_of_all_cells_V": {"mean": 0.037, "standard_error": 0.075, "cells": 128, "mean_from_the_stack_with_no_layer": 0.302}, "r2SCAN": {"vacuum_step_hafnia_less_silica_eV": -1.591, "slab_gap_eV": 2.968, "highest_filled_state_shares": {"O": 0.95, "Si": 0.0, "Hf": 0.04, "Al": 0.0, "In": 0.0}, "lowest_empty_state_shares": {"O": 0.52, "Si": 0.02, "Hf": 0.07, "Al": 0.01, "In": 0.38}, "threshold_shift_V": -0.099, "largest_force_left_eV_per_angstrom": 0.067, "dopants": {"Al": {"effective_coordination_number": 4.18, "oxygen_bond_angstrom": 1.785, "share_of_its_oxygens_on_Si": 0.47, "share_of_its_oxygens_on_Hf": 0.47}, "In": {"effective_coordination_number": 4.56, "oxygen_bond_angstrom": 2.154, "share_of_its_oxygens_on_Si": 0.35, "share_of_its_oxygens_on_Hf": 0.65}}, "Si_O_Si_bridges": 42, "oxygens_on_one_Si": 12, "O_O_bonds": 0}, "structure_from_the_learned_potentials": {"cell_angstrom": [10.5, 10.5, 29.0], "elements": "O O O O O O O O O Si O O Si Si O Si Si Si O O O O O O O Si O O O O O Si O O O O O O O O O O Si Si Si O Si O O O Si O O O Si Si O O Si Si Si O Si O Si Si O O Si O Si Si O Hf O O O O O O O Hf Hf O O O Hf Hf O Hf O O O Hf Hf O Hf O O O Hf O O O O O O Hf O O O O Hf O O Hf O Hf Hf O O O O Hf O Hf O O O O O Hf O Hf Hf O Hf Hf O Hf O Hf O O O Al O O O O In O In O Al In Al Al O O O O In O", "tags": "10010001001010111010110111011000110111100011001000000010111011111011000022212112122111212112221111111212121121222111112212211211122222122122212211111111111111111111", "positions_angstrom": [[2.463, 2.703, 10.263], [7.977, 2.748, 6.98], [0.426, 9.484, 7.562], [1.661, 0.281, 14.442], [2.584, 2.646, 5.852], [4.185, 0.449, 6.314], [9.515, 9.741, 5.376], [1.726, 5.82, 10.032], [2.039, 4.202, 7.879], [7.746, 1.691, 8.175], [9.779, 1.313, 13.857], [6.371, 1.012, 7.719], [3.28, 1.926, 9.1], [0.568, 9.525, 5.936], [0.566, 6.761, 12.167], [5.08, 4.346, 9.272], [1.855, 5.957, 11.664], [9.56, 9.828, 8.35], [6.326, 10.193, 10.399], [1.297, 8.131, 5.438], [8.262, 6.192, 10.314], [4.072, 0.712, 9.774], [8.597, 4.931, 5.738], [8.531, 8.291, 11.922], [7.477, 2.067, 9.738], [2.289, 2.929, 11.848], [0.085, 3.268, 6.35], [0.894, 9.217, 16.509], [5.022, 4.074, 10.878], [8.351, 9.051, 7.594], [9.152, 0.88, 8.18], [5.559, 10.349, 6.972], [3.691, 2.778, 12.732], [0.096, 9.824, 12.403], [2.138, 6.81, 7.614], [1.337, 1.723, 12.336], [9.725, 9.431, 9.895], [5.896, 4.065, 13.381], [7.966, 6.147, 13.006], [9.245, 4.48, 8.322], [2.243, 1.184, 8.005], [7.773, 6.522, 7.69], [7.585, 6.939, 11.599], [2.012, 10.172, 15.952], [9.147, 3.828, 6.814], [1.614, 5.299, 5.556], [5.22, 3.214, 12.223], [8.038, 7.598, 5.353], [1.598, 0.23, 5.603], [6.657, 4.666, 8.949], [1.607, 3.85, 6.36], [4.051, 5.562, 8.872], [10.165, 6.702, 6.718], [6.602, 9.758, 5.832], [7.026, 1.045, 10.931], [1.216, 6.734, 6.279], [6.026, 1.062, 17.396], [3.432, 9.4, 15.748], [4.872, 9.799, 9.736], [2.69, 1.112, 6.435], [4.697, 9.765, 14.759], [3.238, 6.592, 12.176], [9.294, 9.652, 11.42], [4.068, 8.738, 10.569], [0.597, 0.634, 13.247], [8.066, 5.465, 8.87], [4.437, 2.99, 8.57], [8.377, 0.463, 11.638], [8.619, 6.443, 6.317], [5.19, 9.317, 8.203], [2.451, 5.576, 8.627], [8.099, 9.102, 5.983], [5.57, 3.804, 21.83], [4.101, 7.304, 23.217], [2.805, 2.058, 23.592], [0.806, 6.778, 17.713], [5.247, 9.054, 23.643], [6.861, 5.485, 20.045], [9.176, 2.137, 19.198], [8.1, 3.806, 21.64], [6.774, 2.395, 19.993], [6.687, 5.554, 22.121], [1.436, 2.057, 22.117], [3.88, 1.99, 19.337], [9.396, 5.724, 19.669], [0.341, 0.239, 18.799], [1.437, 9.056, 22.115], [9.629, 2.816, 15.172], [10.498, 2.054, 23.644], [2.489, 0.187, 19.473], [5.812, 7.236, 18.028], [2.806, 9.059, 23.59], [2.804, 5.56, 23.591], [4.1, 0.304, 23.22], [8.296, 3.985, 19.588], [4.479, 4.489, 18.674], [2.783, 3.787, 19.55], [4.62, 0.965, 14.747], [9.835, 1.397, 16.5], [3.181, 5.712, 16.322], [9.829, 8.022, 16.779], [2.85, 7.306, 21.633], [1.562, 8.898, 20.044], [5.245, 5.554, 23.643], [9.503, 8.351, 19.154], [8.055, 5.557, 23.596], [4.819, 3.156, 16.272], [5.548, 2.653, 18.511], [0.32, 3.807, 21.831], [7.071, 9.122, 19.744], [0.321, 7.306, 21.83], [10.499, 9.056, 23.643], [9.351, 7.306, 23.223], [4.641, 8.983, 13.383], [1.176, 3.462, 15.148], [5.005, 5.63, 17.074], [1.685, 5.48, 20.032], [1.239, 5.227, 16.445], [4.099, 3.803, 23.221], [8.101, 0.306, 21.638], [9.078, 8.664, 14.958], [8.057, 2.058, 23.598], [8.102, 7.305, 21.638], [0.324, 2.166, 18.045], [1.487, 2.168, 19.939], [6.688, 2.056, 22.123], [3.918, 9.762, 18.666], [7.133, 4.081, 17.817], [1.741, 3.716, 17.816], [2.85, 0.306, 21.634], [5.572, 0.306, 21.83], [9.353, 0.304, 23.221], [0.322, 0.306, 21.826], [1.436, 5.557, 22.117], [0.588, 7.123, 19.62], [5.247, 2.055, 23.647], [6.688, 9.055, 22.12], [8.908, 10.388, 19.28], [5.574, 7.305, 21.829], [9.35, 3.805, 23.224], [8.056, 9.058, 23.595], [7.684, 7.138, 19.281], [2.848, 3.806, 21.636], [10.498, 5.556, 23.645], [1.703, 4.38, 12.183], [4.444, 7.845, 12.001], [8.45, 4.42, 14.915], [8.387, 6.639, 17.358], [6.036, 7.167, 11.602], [6.079, 9.531, 15.639], [5.747, 9.403, 17.856], [6.465, 5.631, 15.691], [3.024, 2.449, 15.368], [7.504, 1.854, 15.146], [5.868, 1.778, 15.75], [9.802, 7.236, 13.59], [7.035, 5.097, 14.103], [8.129, 5.019, 16.618], [9.765, 4.063, 17.043], [10.496, 6.481, 15.394], [2.186, 1.05, 16.874], [6.113, 1.879, 11.965], [8.191, 10.448, 15.454], [8.378, 9.737, 17.436]]}, "structure_after_r2SCAN": {"cell_angstrom": [10.5, 10.5, 29.0], "elements": "O O O O O O O O O Si O O Si Si O Si Si Si O O O O O O O Si O O O O O Si O O O O O O O O O O Si Si Si O Si O O O Si O O O Si Si O O Si Si Si O Si O Si Si O O Si O Si Si O Hf O O O O O O O Hf Hf O O O Hf Hf O Hf O O O Hf Hf O Hf O O O Hf O O O O O O Hf O O O O Hf O O Hf O Hf Hf O O O O Hf O Hf O O O O O Hf O Hf Hf O Hf Hf O Hf O Hf O O O Al O O O O In O In O Al In Al Al O O O O In O", "tags": "10010001001010111010110111011000110111100011001000000010111011111011000022212112122111212112221111111212121121222111112212211211122222122122212211111111111111111111", "positions_angstrom": [[2.486, 2.667, 10.26], [7.977, 2.748, 6.98], [0.426, 9.484, 7.562], [1.789, 0.006, 14.36], [2.584, 2.646, 5.852], [4.185, 0.449, 6.314], [9.515, 9.741, 5.376], [1.716, 5.749, 10.034], [2.039, 4.202, 7.879], [7.746, 1.691, 8.175], [9.908, 1.077, 13.816], [6.371, 1.012, 7.719], [3.301, 1.902, 9.092], [0.568, 9.525, 5.936], [0.647, 6.676, 12.19], [5.08, 4.336, 9.264], [1.905, 5.848, 11.656], [9.56, 9.828, 8.35], [6.354, 10.148, 10.382], [1.297, 8.131, 5.438], [8.349, 6.127, 10.322], [4.088, 0.686, 9.772], [8.597, 4.931, 5.738], [8.575, 8.194, 11.949], [7.499, 2.036, 9.75], [2.342, 2.833, 11.851], [0.085, 3.268, 6.35], [1.007, 8.852, 16.386], [5.036, 4.006, 10.863], [8.351, 9.051, 7.594], [9.152, 0.88, 8.18], [5.559, 10.349, 6.972], [3.752, 2.666, 12.718], [0.193, 9.682, 12.302], [2.138, 6.81, 7.614], [1.448, 1.584, 12.331], [9.707, 9.356, 9.87], [5.939, 3.975, 13.353], [8.014, 6.015, 13.009], [9.245, 4.48, 8.322], [2.243, 1.184, 8.005], [7.773, 6.522, 7.69], [7.648, 6.843, 11.607], [2.117, 9.828, 15.847], [9.147, 3.828, 6.814], [1.614, 5.299, 5.556], [5.262, 3.134, 12.194], [8.038, 7.598, 5.353], [1.598, 0.23, 5.603], [6.657, 4.666, 8.949], [1.607, 3.85, 6.36], [4.051, 5.562, 8.872], [10.165, 6.702, 6.718], [6.602, 9.758, 5.832], [7.08, 0.978, 10.924], [1.216, 6.734, 6.279], [6.159, 0.692, 17.327], [3.538, 9.069, 15.661], [4.888, 9.773, 9.738], [2.69, 1.112, 6.435], [4.83, 9.465, 14.731], [3.31, 6.46, 12.113], [9.329, 9.547, 11.411], [4.108, 8.692, 10.568], [0.727, 0.44, 13.184], [8.066, 5.465, 8.87], [4.44, 2.979, 8.556], [8.418, 0.368, 11.632], [8.619, 6.443, 6.317], [5.19, 9.317, 8.203], [2.451, 5.576, 8.627], [8.099, 9.102, 5.983], [5.782, 3.293, 21.8], [4.312, 6.793, 23.188], [3.016, 1.546, 23.563], [0.973, 6.393, 17.692], [5.458, 8.543, 23.613], [7.044, 4.986, 20.016], [9.373, 1.652, 19.182], [8.311, 3.294, 21.61], [6.968, 1.89, 19.958], [6.898, 5.043, 22.091], [1.647, 1.546, 22.088], [4.045, 1.515, 19.307], [9.57, 5.248, 19.63], [0.502, -0.254, 18.738], [1.649, 8.545, 22.085], [9.681, 2.5, 15.158], [10.71, 1.543, 23.614], [2.676, -0.308, 19.442], [5.963, 6.791, 18.055], [3.017, 8.548, 23.56], [3.015, 5.049, 23.562], [4.312, -0.207, 23.19], [8.486, 3.514, 19.535], [4.616, 4.035, 18.691], [2.915, 3.304, 19.513], [4.75, 0.66, 14.727], [9.925, 1.003, 16.448], [3.297, 5.276, 16.334], [9.981, 7.64, 16.802], [3.062, 6.795, 21.603], [1.75, 8.409, 20.014], [5.456, 5.042, 23.613], [9.67, 7.908, 19.137], [8.266, 5.046, 23.567], [4.938, 2.838, 16.262], [5.706, 2.216, 18.519], [0.532, 3.295, 21.801], [7.234, 8.645, 19.792], [0.533, 6.795, 21.8], [10.71, 8.545, 23.613], [9.562, 6.794, 23.193], [4.781, 8.742, 13.333], [1.279, 3.106, 15.125], [5.117, 5.187, 17.088], [1.847, 4.997, 20.007], [1.344, 4.83, 16.427], [4.31, 3.292, 23.191], [8.312, -0.206, 21.608], [9.152, 8.342, 15.031], [8.268, 1.546, 23.568], [8.313, 6.793, 21.609], [0.501, 1.651, 17.981], [1.667, 1.659, 19.906], [6.899, 1.545, 22.093], [4.106, 9.313, 18.595], [7.274, 3.649, 17.789], [1.834, 3.283, 17.802], [3.061, -0.205, 21.604], [5.784, -0.205, 21.801], [9.564, -0.207, 23.192], [0.533, -0.206, 21.797], [1.647, 5.046, 22.087], [0.736, 6.64, 19.606], [5.458, 1.544, 23.618], [6.9, 8.544, 22.09], [9.07, 9.947, 19.343], [5.786, 6.794, 21.8], [9.562, 3.294, 23.194], [8.267, 8.547, 23.566], [7.824, 6.678, 19.276], [3.059, 3.295, 21.606], [10.709, 5.045, 23.615], [1.748, 4.28, 12.198], [4.52, 7.701, 11.922], [8.561, 4.143, 14.843], [8.534, 6.246, 17.361], [6.1, 7.028, 11.52], [6.197, 9.17, 15.61], [5.955, 8.974, 17.81], [6.594, 5.292, 15.728], [3.139, 2.12, 15.333], [7.626, 1.546, 15.137], [5.987, 1.482, 15.723], [9.874, 6.991, 13.63], [7.145, 4.897, 14.096], [8.231, 4.654, 16.595], [9.855, 3.69, 17.004], [10.603, 6.131, 15.396], [2.29, 0.677, 16.813], [6.163, 1.803, 11.961], [8.306, 10.137, 15.552], [8.419, 9.36, 17.513]]}, "run_times": ["melt and quench of 2 cells with the learned potential PET-MAD, 64 runs (164 atoms): 1,983 to 5,738 s each on 4 vCPUs (AMD EPYC, Intel Xeon).", "r²SCAN relaxation, 128 runs (164 atoms): 97 to 1,461 s each on 16 vCPUs (AMD EPYC, Intel Xeon).", "HSE06 single point, 4 runs (164 atoms): 412 to 609 s each on 16 vCPUs (AMD EPYC)."]}